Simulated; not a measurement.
{"formula": "Yb2Cu4As3", "space_group": "P-62m", "property": "relaxed structure and formation energy", "method": {"name": "r²SCAN", "program": "dft", "known_error": "On compounds other than oxides and halides in our tests, it missed measured formation enthalpies by 0.06 eV per atom and volumes by 1.6% on average. Its competing phases and elements may have used any of our builds. Put on one zero, their energies agreed within 0.13 meV per atom in nine of ten, but about one magnetic run in fifty ended in another state."}, "notes": ["A learned potential took the relaxation's first steps, and DFT finished it. No distortion of lower symmetry was looked for, except any that an order of spins or orbitals brings, so the crystal may be unstable against one.", "The hull is built from a list of measured and predicted phases of these elements, in the same method. Most of those were relaxed by a learned potential and then loosely by DFT, which in a few left the potential's cell as it was.", "In our tests the cohesive energies of 22 transition metals missed by 0.4 eV per atom on average, and a compound carries its elements' errors in proportion.", "The states at the Fermi level are averaged over about 0.1 eV.", "A label such as Yb1 counts that element's sites, in the structure's order.", "The formation energy is relative to fcc Yb, fcc Cu and black As (not its usual form).", "Our list of phases has no other structure of this formula, so none was compared.", "r²SCAN binds trivalent Yb too weakly, by about 0.6 eV for each Yb atom beyond its usual error, and divalent YbCl₂ by 0.4, in our tests against measurement. It also puts Yb's filled 4f levels too high, which narrows the gap of a compound of divalent Yb or closes it."], "values": {"formation_energy_eV_per_atom": -0.694, "energy_above_hull_meV_per_atom": 11, "cohesive_energy_eV_per_atom": 3.83, "band_gap_eV": 0.0, "states_at_fermi_level_per_eV_per_atom": 0.45, "unenhanced_sommerfeld_coefficient_mJ_per_K2_per_mol_of_atoms": 1.05, "density_g_per_cm3": 9.04, "volume_Å3_per_atom": 16.85, "magnetic_order": "none", "formation_energy_with_spin_orbit_eV_per_atom": -0.7, "band_gap_with_spin_orbit_eV": 0.0, "states_at_fermi_level_with_spin_orbit_per_eV_per_atom": null, "dimensions_of_bonding": 3, "is_polar": false, "nearest_neighbours_Å": {"Cu–As": 2.34, "Yb–As": 2.78}, "neighbours": {"Yb1": "6 As at 3.02 Å and 9 Cu (3 at 3.34 and 6 at 3.35 Å) [YbAs₆ trigonal prism]", "Yb2": "5 As (1 at 2.78 and 4 at 2.86 Å) and 8 Cu (2 at 2.90, 2 at 2.92 and 4 at 3.14 Å) [1 more As at 3.42 Å]", "Yb3": "6 As (2 at 3.02 and 4 at 3.12 Å) and 10 Cu (2 at 3.15, 6 at 3.22 and 2 at 3.35 Å) [YbAs₆ trigonal prism]", "Cu1": "3 As at 2.34 Å and 6 Yb at 3.15 Å [CuAs₃ trigonal plane]", "Cu2 and Cu3": "4 As at 2.39 to 2.58 Å, 4 Yb at 2.90 to 3.34 Å and 4 Cu at 2.80 to 2.91 Å [CuAs₄ tetrahedron, angles 101 to 114°]", "Cu4": "4 As (1 at 2.47, 1 at 2.52 and 2 at 2.56 Å), 3 Cu (1 at 2.77 and 2 at 2.80 Å) and 5 Yb (2 at 3.14 and 3 at 3.35 Å) [CuAs₄ tetrahedron, angles 103 to 115°]", "As1": "5 Cu (1 at 2.34, 2 at 2.39 and 2 at 2.53 Å) and 4 Yb at 3.12 Å", "As2": "6 Cu (2 at 2.40 and 4 at 2.56 Å) and 3 Yb (1 at 2.78 and 2 at 3.02 Å)", "As3": "5 Cu at 2.47 to 2.58 Å and 4 Yb (2 at 2.86 and 2 at 3.02 Å)"}, "shortest_distances_of_other_pairs_Å": {"Yb–Yb": 3.91}, "lowest_mixture_of_other_formulas": [{"formula": "Yb2Cu3As3", "space_group": "Pnma", "share_of_atoms": 0.889, "formation_energy_eV_per_atom": -0.794, "structure_is_by_analogy": true}, {"formula": "Cu", "share_of_atoms": 0.111}], "energy_above_that_mixture_meV_per_atom": 11}, "measured": ["Measured at an unlisted temperature: a = 13.307 Å and c = 4.009 Å (Neorganicheskie Materialy 39, 1290, 2003; COD 1535742). The relaxed volume is 1.4% smaller. In the measured cell, the relaxed fractional coordinates put every atom within 0.07 Å of its measured place.", "Measured: volume 17.08 Å³/atom (diffraction)."], "structure": {"cell": {"a": 13.221, "c": 4.006}, "sites": [["Yb", "2c", "1/3", "2/3", 0], ["Yb", "3f", 0.4351, 0, 0], ["Yb", "3g", 0.8158, 0, 0.5], ["Cu", "1a", 0, 0, 0], ["Cu", "3g", 0.2761, 0, 0.5], ["Cu", "6j", 0.1842, 0.3747, 0], ["Cu", "6k", 0.121, 0.6459, 0.5], ["As", "3f", 0.1768, 0, 0], ["As", "3f", 0.6452, 0, 0], ["As", "6k", 0.1734, 0.4868, 0.5]], "relaxed_in": "r²SCAN", "before_relaxation": {"source": "a measured one from the Crystallography Open Database", "space_group": "P-62m", "cell": {"a": 13.307, "c": 4.009}, "sites": [["Yb", "2c", "1/3", "2/3", 0], ["Yb", "3f", 0.4346, 0, 0], ["Yb", "3g", 0.8157, 0, 0.5], ["Cu", "1a", 0, 0, 0], ["Cu", "3g", 0.2754, 0, 0.5], ["Cu", "6j", 0.1853, 0.3735, 0], ["Cu", "6k", 0.1207, 0.6447, 0.5], ["As", "3f", 0.1759, 0, 0], ["As", "3f", 0.6403, 0, 0], ["As", "6k", 0.1731, 0.4878, 0.5]]}}, "notes_on_the_results": {"notes": ["The values with spin–orbit coupling rest on a further run, with no atom moved. All the others leave it out. The states vary steeply with energy near the Fermi level, so their average can be far from the density at that level itself.", "Through its 6 As, Yb1 shares faces with 2 Yb, edges with 3 Yb and 9 Cu, and corners with 6 Yb (Yb–As–Yb 145°) and 12 Cu. Through its 5 As, Yb2 shares edges with 4 Yb and 8 Cu, and corners with 6 Yb (Yb–As–Yb 138 to 145°) and 10 Cu. Through its 6 As, Yb3 shares faces with 2 Yb, edges with 2 Yb and 10 Cu, and corners with 6 Yb (Yb–As–Yb 138°) and 12 Cu. Through its 3 to 4 As, each Cu shares edges with 4 to 6 Yb and 0 to 4 Cu, and corners with 0 to 8 Yb and 8 to 12 Cu (Cu–As–Cu 103 to 144°).", "The relaxed crystal is itself among the listed phases, one from the Materials Project, and the Materials Project or the COD lists a sample in its space group.", "Weak moments appear on a coarse mesh of k-points, but not on the finest."]}, "run_times": {"relaxation_and_ground_state": ["The learned potential PET-MAD, first guess at the structure, which DFT may not use (36 atoms): 14 s on 4 vCPUs (AMD EPYC).", "r²SCAN single point (36 atoms, 24 k-points, spin-polarised): 2.5 min on 4 vCPUs (Intel Xeon).", "r²SCAN single point, 13 runs: from 35 s (36 atoms, 81 k-points, light settings) to 7.2 min (72 atoms, 45 k-points, spin-polarised, light settings) on 16 vCPUs (Intel Xeon), summing to 36 min.", "r²SCAN relaxation, 2 runs (36 atoms, 81 k-points, spin-polarised, 6 steps): 3.2 to 4.3 min each on 16 vCPUs (Intel Xeon).", "r²SCAN single point with band energies (36 atoms, 90 k-points, bands at 65 k-points): 3.4 min on 16 vCPUs (Intel Xeon).", "r²SCAN single point with density of states (36 atoms, 63 k-points, 504-point k-mesh for the density of states): 90 s on 16 vCPUs (Intel Xeon).", "r²SCAN+SOC single point with density of states (36 atoms, 63 k-points, 504-point k-mesh for the density of states): 8.7 min on 16 vCPUs (Intel Xeon).", "Together these used 15 vCPU-hours."]}}